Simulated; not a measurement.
{"material": "amorphous Zr₇₀Si₁₆Ta₁₄", "nominal_atomic_percent": {"Si": 16.0, "Ta": 14.0, "Zr": 70.0}, "how_its_cells_were_made": "The learned potential PET-MAD-S 1.6 cooled 6 melts of about 100 atoms (starting temperature 2600 to 3000 K) at 28 to 33 K/ps, with its pressure corrected to DFT's, to 45% of their starting temperature, and then to 300 K in a few ps. VASP, in r²SCAN at one k-point, without spin, then relaxed each glass's atoms and volume at 0 K. So fast a quench leaves more disorder than a real glass has, and the composition may really crystallise or unmix.", "cell": "Number 6 of 6. One cell's values scatter about the glass's.", "atoms_in_the_cell": {"Si": 16, "Ta": 14, "Zr": 70}, "structure": {"method": "A learned potential's quench, relaxed in r²SCAN by VASP.", "cubic_cell_side_angstrom": 12.814, "positions_angstrom": {"Si": [[2.59, 9.85, 7.87], [1.89, 5.03, 5.95], [0.23, 8.87, 0.32], [5.67, 2.06, 12.09], [4.9, 4.94, 12.24], [0.62, 11.06, 5.26], [3.5, 0.89, 4.42], [3.97, 10.88, 11.39], [1.36, 12.31, 10.77], [7.26, 1.6, 8.66], [6.47, 5.92, 2.95], [9.05, 5.67, 1.41], [12.74, 2.0, 2.58], [0.74, 6.66, 9.88], [9.09, 11.16, 6.74], [6.94, 8.38, 7.58]], "Ta": [[12.61, 4.55, 11.3], [6.48, 9.68, 12.04], [8.99, 8.14, 0.09], [4.04, 4.14, 7.15], [3.26, 11.81, 6.18], [4.04, 8.69, 0.03], [7.61, 10.36, 1.76], [12.67, 3.84, 4.79], [8.22, 5.8, 8.35], [3.52, 0.57, 11.92], [1.27, 6.07, 3.47], [11.21, 12.35, 6.0], [7.87, 10.37, 8.98], [7.06, 0.02, 0.56]], "Zr": [[8.62, 4.24, 3.82], [10.05, 0.16, 0.91], [10.18, 4.6, 6.37], [9.38, 5.07, 11.57], [8.47, 1.14, 6.09], [5.02, 9.53, 9.29], [8.74, 7.86, 3.12], [4.76, 11.31, 1.17], [1.79, 6.64, 12.49], [5.83, 12.04, 4.09], [2.91, 4.87, 9.92], [5.21, 1.47, 6.43], [6.21, 12.4, 10.58], [8.96, 10.99, 11.58], [7.85, 1.45, 2.92], [0.77, 4.24, 1.4], [11.91, 11.18, 11.58], [2.62, 7.08, 7.81], [11.28, 1.69, 10.98], [4.61, 2.22, 9.48], [4.5, 7.11, 10.8], [2.69, 3.42, 3.88], [2.92, 3.21, 12.56], [0.01, 8.67, 8.01], [3.93, 5.48, 1.89], [4.82, 1.73, 1.98], [12.5, 6.68, 5.99], [5.53, 8.59, 2.86], [6.98, 3.78, 1.03], [9.61, 3.25, 9.05], [3.44, 12.31, 8.99], [10.62, 9.81, 1.35], [5.38, 6.27, 8.23], [7.04, 3.82, 6.98], [11.59, 6.5, 0.74], [6.64, 6.8, 0.31], [6.64, 4.25, 10.31], [8.38, 1.83, 11.56], [11.69, 1.93, 7.24], [11.11, 9.59, 5.42], [8.0, 7.82, 10.25], [10.69, 10.15, 8.8], [12.4, 12.01, 2.75], [7.46, 9.67, 5.07], [0.36, 1.28, 12.71], [10.55, 3.3, 1.16], [0.79, 0.87, 4.91], [6.42, 11.85, 7.35], [9.51, 0.04, 8.93], [1.53, 2.08, 9.89], [7.1, 6.58, 5.51], [0.31, 4.42, 8.14], [2.57, 8.35, 2.24], [4.71, 9.1, 6.06], [2.19, 2.08, 6.93], [9.34, 11.66, 3.81], [1.74, 9.38, 10.45], [5.74, 3.54, 4.16], [4.09, 6.24, 4.85], [9.5, 7.87, 6.74], [0.52, 11.89, 8.06], [11.49, 8.11, 11.12], [12.78, 8.73, 3.1], [10.87, 6.17, 9.04], [11.06, 5.99, 3.58], [1.8, 11.02, 0.4], [1.92, 8.7, 5.34], [2.75, 11.06, 3.53], [2.34, 0.78, 1.91], [10.6, 1.77, 4.15]]}}, "density": {"method": "The volume that VASP's r²SCAN gave after the learned potential's quench.", "known_error": "Against 31 measured amorphous metals it was 3% high on average, and its root-mean-square error in a change was 9%.", "g_per_cm3": 7.39}, "resistivity": {"method": "Calculated by the Kubo–Greenwood formula, in r²SCAN without spin, by our plane-wave PAW DFT code, at 500 eV on a shifted 3×3×3 mesh. The formula's delta function is broadened to a half-width of 0.1 eV at 1/e of its height. The conductivity is averaged over the axes. The structure is VASP's relaxed one, with no thermal motion, so the temperature enters only by the Fermi function. Spin–orbit coupling, localisation beyond the cell, and a real sample's impurities, voids and surfaces are left out.", "known_error": "It narrowly missed our bar on 93 measured amorphous metals with under 40% of Mn, Fe and Co. It was about 10% low on average, and the root-mean-square error of the logarithm was 26% (32% among films), against 53% for one constant. By a split made afterwards, the 71 that are based on transition metals give 21% against 28%, with 83% of clearly different pairs in the right order, where our bar is 85%. All ten that measure over 300 µΩ cm came out at 0.4 to 0.7 of that. Only one of the 93 held nitrogen, and none was a boride or phosphide of an early transition metal.", "cautions": ["Some of these results are doubtful; see the notes after them."], "at_300_k_microohm_cm": 182.0, "at_other_broadenings_microohm_cm": {"0.05 eV": 187.0, "0.2 eV": 172.0, "0.4 eV": 160.0}, "notes_on_the_results": {"cautions": ["In this cell, the program found no broadening at which the conductivity is level at 300 K.", "Among the checked alloys that were calculated at 100 to 200 µΩ cm, one constant did as well as this method (22%), so a small difference from another such alloy may not be real."]}}, "density_of_states": {"method": "Our sums over the same levels, in r²SCAN without spin, by our plane-wave PAW DFT code, each broadened by exp(−x²/s²) with s = 0.15 eV, and counting both spins.", "known_error": "It wasn't checked against measurements. A measured Sommerfeld coefficient is larger than the bare one, by the electrons' coupling to vibrations and spins.", "at_the_fermi_level_per_ev_and_atom": 0.91}, "run_times": ["r²SCAN ground state and Kubo–Greenwood sums in our DFT code (100 atoms): 333 s on 16 vCPUs (AMD EPYC)."]}